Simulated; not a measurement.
{"formula": "Cu2HgSnS4", "space_group": "I-42m", "property": "optical response and colour of a metal", "method": {"name": "r²SCAN", "program": "dft", "known_error": "In our tests on 21 metals, its reflectance near 633 nm missed the measured one by 4 percentage points in the median, but by 19 to 28 in copper, TiN and AuAl₂, and in an earlier test by 38 in VN."}, "notes": ["The spectrum is that of independent particles, without local fields or spin–orbit coupling. The free electrons' damping isn't calculated, but taken as 0.1 eV. The transitions between bands are smeared by 0.1 eV, and their lifetimes, which would smooth peaks and dips, are left out.", "A reflectance is a flat surface's at normal incidence, and the colour is that of its mirror reflection in daylight. They and ε are means over polarisations. The film is free-standing and has that mean ε, and the sunlight is AM1.5G. The sphere is far smaller than the wavelength, and a value for a range is a mean over photon energy. The dip is the lowest clear local minimum from 390 to 750 nm, and its place is only rough.", "r²SCAN puts the filled d bands of Cu too high, so any transitions from them begin too low, in a true metal by some tenths of an eV.", "The remaining notes are on the crystal's structure and ground state.", "r²SCAN puts Cu's and Ag's filled d levels too high, so such a compound's gap is typically 0.6 to 1.1 eV too narrow, and can close."], "caution": "Some of these results are doubtful; see the notes after them.", "values": {"unscreened_plasma_energy_of_free_electrons_eV": null, "polarisation_of_plasmon_and_onset": "none, as they are those of the mean ε", "lowest_plasmon_eV": null, "interband_onset_eV": null, "reflectance_percent": {"450 nm": 24, "550 nm": 25, "633 nm": 27, "650 nm": 28}, "permittivity_at_633_nm": {"ε1": 6.6, "ε2": 5.5}, "dip_in_reflectance": {"wavelength_nm": 410, "reflectance_percent": 23}, "interband_ε2": {"0.5 eV": 3.6, "0.75 eV": 3.3, "1 eV": 3.5, "1.25 eV": 4.1, "1.5 eV": 5.6, "2 eV": 5.3, "3 eV": 3.5, "5 eV": 6.8}, "colour_CIELAB": {"L*": 58, "a*": 0, "b*": 2, "C*": 2}, "sunlight_absorbed_by_an_opaque_piece_percent": 71, "daylight_through_a_10_nm_film_percent": 59, "width_of_hyperbolic_range_eV": 0.0, "absorption_of_a_small_sphere_in_water_um2_per_um3": {"400 to 700 nm": 9.6, "700 to 1350 nm": 3.5}, "mean_interband_ε2_from_800_to_2500_nm": 3.9}, "structure": {"cell": {"a": 5.587, "c": 10.931}, "sites": [["Cu", "4d", 0, 0.5, 0.25], ["Hg", "2a", 0, 0, 0], ["Sn", "2b", 0, 0, 0.5], ["S", "8i", 0.2399, 0.2399, 0.3588]], "relaxed_in": "r²SCAN", "starting_structure": "a calculated one from the Materials Project"}, "measured": ["The measured optical gap is 0.9 eV, at an unstated temperature, taken here to be of the form with space group I-42m (Bhattacharya et al., Physical Chemistry Chemical Physics, 2022).", "A measured optical gap includes the effect of vibrations, which usually narrow it, by as much as 1 eV in the widest gaps. The exciton's binding lowers it too, and only some calculations include that. It can lie above a calculated one where the gap is indirect or forbidden, or where it is read from a Tauc plot, which depends on the kind of transition that is assumed."], "ground_state": {"method": "r²SCAN", "program": "dft", "energy_above_hull_meV_per_atom": 6, "magnetic_order": "none"}, "notes_on_the_results": {"notes": ["A gap has been measured in this crystal, though the bands that are used here have none. So it may really be no metal, and the results hold only for the calculated state.", "In this method it is a semimetal, whose few free carriers depend on how the Fermi level is smeared. Their plasma energy comes out about 0.1 eV (0.1 across c and 0.2 along c), which is too rough to count as a value, and the plasmon gets none either.", "Up to 8 eV, the mean ε₂ of the transitions between bands has local peaks of 7.3 at 1.7 eV, 9.2 at 4.2 eV, 7.7 at 5.5 eV and 7.2 at 7.4 eV. It is already over 1 at 0.3 eV, the lowest energy that is looked at, so no onset is given.", "At 633 nm, depending on the polarisation, it reflects 25% across c and 32% along c, a contrast of 7 points.", "Between 0.5 and 5 eV, a small sphere of it in water absorbs with its most prominent peak at 2.72 eV, where its cross-section for each volume is 12 μm² per μm³ and ε is 5.0 + 5.8i for the polarisation that absorbs most. By 5 eV that cross-section has risen further, to 36. The sphere's plasmon needs ε₁ near −3.5 and a small ε₂.", "From 7.43 eV to 7.75 eV, ε₁ is negative for one polarisation and positive for another. But to count as hyperbolic it has to be larger in size than ε₂ in both, and no such range is 0.05 eV wide. Within that stretch it comes nearest at 7.51 eV, where ε is 0.64 + 6.4i across c and −0.80 + 8.1i along c."]}, "run_times": {"this_property": ["r²SCAN single point with independent-particle optics (8 atoms, 392 k-points, 49 empty bands): 15 min on 4 vCPUs (Intel Xeon)."]}}